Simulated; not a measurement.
{"formula": "KBC9N3F5", "space_group": "P2_1/c", "property": "spin–orbit splittings at the band edges", "method": {"name": "r²SCAN with spin–orbit coupling", "program": "dft", "known_error": "In our tests on 11 semiconductors with no atom heavier than tellurium, r²SCAN's split-off energies were typically 5% under the measured ones (in Carrier and Wei, arXiv:cond-mat/0403409), while its gaps are usually too narrow, and its spin splittings have had only one test against measurement (Sakano et al., arXiv:1205.3005)."}, "notes": ["The bands, and so the gap, were made self-consistent with spin–orbit coupling, with no atom moved.", "The crystal has an inversion, which with time reversal keeps every level twofold, so no band's spins are split.", "Coordinates of k are in the reciprocal axes of the conventional cell.", "The remaining notes are on the crystal's structure and ground state.", "The gap in r²SCAN is typically 20 to 30% too narrow, by our tests."], "values": {"r²SCAN_gap_without_the_coupling_eV": 4.36, "r²SCAN_gap_with_the_coupling_eV": 4.36, "valence_top_at": "zone-boundary point k = (0.5, 0, 0)", "conduction_bottom_at": "Γ", "valence_spin_splitting_meV": 0, "valence_spin_splitting_coefficient_α_eV_Å": 0, "conduction_spin_splitting_meV": 0, "conduction_spin_splitting_coefficient_α_eV_Å": 0}, "structure": {"cell": {"a": 11.896, "b": 12.887, "c": 7.586, "beta": 104.49}, "sites": [["K", "4e", 0.0702, 0.1613, 0.0228], ["B", "4e", 0.2012, 0.5491, 0.0796], ["C", "4e", 0.1192, 0.6269, 0.1529], ["C", "4e", 0.1525, 0.543, 0.8649], ["C", "4e", 0.1812, 0.0633, 0.6544], ["C", "4e", 0.3357, 0.5847, 0.1508], ["C", "4e", 0.3833, 0.5947, 0.3371], ["C", "4e", 0.4108, 0.6044, 0.0409], ["C", "4e", 0.4296, 0.1387, 0.2023], ["C", "4e", 0.4733, 0.1302, 0.3887], ["C", "4e", 0.498, 0.622, 0.4123], ["N", "4e", 0.0596, 0.6825, 0.2072], ["N", "4e", 0.11, 0.5349, 0.7112], ["N", "4e", 0.1635, 0.1446, 0.7053], ["F", "4e", 0.3184, 0.1625, 0.1338], ["F", "4e", 0.3171, 0.5754, 0.4528], ["F", "4e", 0.3744, 0.5977, 0.8595], ["F", "4e", 0.4033, 0.1462, 0.4986], ["F", "4e", 0.4605, 0.1305, 0.908]], "relaxed_in": "r²SCAN", "starting_structure": "a measured one from the Crystallography Open Database"}, "ground_state": {"method": "r²SCAN", "program": "dft", "energy_above_hull_meV_per_atom": 623, "magnetic_order": "none"}, "notes_on_the_results": {"notes": ["Without the coupling, neither edge is a threefold level that lies clear of the other bands, so no split-off energy is given."]}, "run_times": {"this_property": ["r²SCAN+SOC single point with band energies (76 atoms, 12 k-points, with a search for the band edges over many further k-points): 90 s on 16 vCPUs (AMD EPYC)."]}}